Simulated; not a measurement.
{"material": "amorphous Sc₀.₈Si₀.₂O₁.₆ on GaN", "family": "amorphous insulators on GaN and silicon carbide", "design": {"channel": "GaN", "host": "Sc", "guest": "Si", "share": 0.2, "nitrogen": 0}, "what": "one periodic stack of amorphous Sc₀.₈Si₀.₂O₁.₆ and GaN(0001), with two interfaces", "formula": "Ga120Sc36H18N120O81Si9", "method": "Quenched from the melt with the learned potential PET-MAD, and partly relaxed in r²SCAN with the channel's inner planes held. The barriers use this stack's line-up, HSE06 edges for the channel, and dielectric-dependent PBE0 edges for the vibrating glass. The channel is two mirrored halves, whose backs are capped with hydrogen and face each other across a gap.", "check_against_measurements": {"summary": "Barriers for holes were compared with 18 photoemission values from three groups, mostly of simple oxides on GaN. A change of insulator within one group's values was 0.63 eV off, against 1.03 eV for predicting no change, but among the metal oxides alone it was hardly better than predicting no change. Barriers for electrons failed the same check (1.6 eV off, no better than no change), and oxynitrides, the interface's own dipole and the other properties are unchecked.", "properties": {"barrier for holes": {"bar": "missed, with an error in a change of 0.63 eV, where 0.5 was allowed and predicting no change gives 1.03", "least_change_taken_as_resolved": "0.65 eV"}}, "failed": {"barrier for electrons": "an error in a change of 1.63 eV, against a bar of 0.50 and 1.60 for predicting no change"}}, "known_limit": "Against 12 measured cases on GaN and SiC, ten of this method's conduction edges were within about 0.8 eV, as often high as low. MgO's was about 3 eV too low, and that of an oxide of Al and Ti 1.5 eV too high. So a change in the barrier for electrons between insulators was no better than predicting none.", "caveats": ["By our own rule, a cell is partly crystallised if its cations' strongest Bragg peak is over half a perfect crystal's. Glassy ones have 0.15 to 0.4 of it, and some lie between.", "The hybrid's gaps of these glasses can miss those of real films by about 2 eV either way. Silica's is 9.9 eV against a measured 8.9 (Afanas'ev and Stesmans, 2000), and MgO's barriers on GaN are 2.3 eV for holes and 0.1 for electrons, against a measured 1.2 and 2.8 (Supardan and colleagues, 2019)."], "quench_ps": 13.8, "partly_crystallised": false, "strongest_bragg_peak_of_the_cations": 0.273, "barriers_ev": {"electrons": 2.141, "holes": 1.19}, "r2scan_gap_at_one_k_point_ev": 2.398, "largest_force_left_ev_angstrom": 0.06, "structure_from_learned_potential": {"lattice_angstrom": [[9.567, 5.524, 0.0], [-9.567, 5.524, 0.0], [0.0, 0.0, 46.764]], "sites_fractional": [["Ga", 0.998, 0.498, 0.5985], ["Ga", 0.1705, 0.8292, 0.5987], ["Ga", 0.9933, 0.991, 0.5972], ["Ga", 0.1646, 0.3279, 0.6019], ["Ga", 0.3362, 0.6632, 0.601], ["Ga", 0.329, 0.1577, 0.6003], ["Ga", 0.5011, 0.4962, 0.6016], ["Ga", 0.6682, 0.8312, 0.6001], ["Ga", 0.4972, 0.001, 0.5967], ["Ga", 0.6678, 0.3317, 0.6004], ["Ga", 0.8347, 0.6655, 0.6], ["Ga", 0.8273, 0.1601, 0.601], ["N", 0.1697, 0.6619, 0.5861], ["N", 0.3295, 0.9964, 0.5841], ["N", 0.1635, 0.162, 0.587], ["N", 0.3327, 0.4942, 0.5876], ["N", 0.5008, 0.8313, 0.5871], ["N", 0.4968, 0.3273, 0.5877], ["N", 0.6662, 0.6641, 0.5864], ["N", 0.8293, 0.9978, 0.5855], ["N", 0.6667, 0.167, 0.5854], ["N", 0.8324, 0.4998, 0.5856], ["N", 0.0026, 0.8273, 0.5856], ["N", 0.9979, 0.3277, 0.5875], ["Ga", 0.1675, 0.6661, 0.5444], ["Ga", 0.3324, 0.9999, 0.5434], ["Ga", 0.1669, 0.1668, 0.5448], ["Ga", 0.3332, 0.4989, 0.5453], ["Ga", 0.5002, 0.8325, 0.5447], ["Ga", 0.4997, 0.3326, 0.5452], ["Ga", 0.6665, 0.6662, 0.5447], ["Ga", 0.8321, 0.0, 0.5441], ["Ga", 0.6675, 0.1676, 0.5441], ["Ga", 0.833, 0.5002, 0.5442], ["Ga", 0.0004, 0.8318, 0.5441], ["Ga", 0.9999, 0.332, 0.5451], ["N", 0.0, 0.5, 0.5308], ["N", 0.1667, 0.8333, 0.5308], ["N", 0.0, 0.0, 0.5308], ["N", 0.1667, 0.3333, 0.5308], ["N", 0.3333, 0.6667, 0.5308], ["N", 0.3333, 0.1667, 0.5308], ["N", 0.5, 0.5, 0.5308], ["N", 0.6667, 0.8333, 0.5308], ["N", 0.5, 0.0, 0.5308], ["N", 0.6667, 0.3333, 0.5308], ["N", 0.8333, 0.6667, 0.5308], ["N", 0.8333, 0.1667, 0.5308], ["Ga", 0.0, 0.5, 0.4889], ["Ga", 0.1667, 0.8333, 0.4889], ["Ga", 0.0, 0.0, 0.4889], ["Ga", 0.1667, 0.3333, 0.4889], ["Ga", 0.3333, 0.6667, 0.4889], ["Ga", 0.3333, 0.1667, 0.4889], ["Ga", 0.5, 0.5, 0.4889], ["Ga", 0.6667, 0.8333, 0.4889], ["Ga", 0.5, 0.0, 0.4889], ["Ga", 0.6667, 0.3333, 0.4889], ["Ga", 0.8333, 0.6667, 0.4889], ["Ga", 0.8333, 0.1667, 0.4889], ["N", 0.1667, 0.6667, 0.4752], ["N", 0.3333, 1.0, 0.4752], ["N", 0.1667, 0.1667, 0.4752], ["N", 0.3333, 0.5, 0.4752], ["N", 0.5, 0.8333, 0.4752], ["N", 0.5, 0.3333, 0.4752], ["N", 0.6667, 0.6667, 0.4752], ["N", 0.8333, 1.0, 0.4752], ["N", 0.6667, 0.1667, 0.4752], ["N", 0.8333, 0.5, 0.4752], ["N", 0.0, 0.8333, 0.4752], ["N", 1.0, 0.3333, 0.4752], ["Ga", 0.1667, 0.6667, 0.4334], ["Ga", 0.3333, 1.0, 0.4334], ["Ga", 0.1667, 0.1667, 0.4334], ["Ga", 0.3333, 0.5, 0.4334], ["Ga", 0.5, 0.8333, 0.4334], ["Ga", 0.5, 0.3333, 0.4334], ["Ga", 0.6667, 0.6667, 0.4334], ["Ga", 0.8333, 1.0, 0.4334], ["Ga", 0.6667, 0.1667, 0.4334], ["Ga", 0.8333, 0.5, 0.4334], ["Ga", 0.0, 0.8333, 0.4334], ["Ga", 1.0, 0.3333, 0.4334], ["N", 0.0, 0.5, 0.4197], ["N", 0.1667, 0.8333, 0.4197], ["N", 0.0, 0.0, 0.4197], ["N", 0.1667, 0.3333, 0.4197], ["N", 0.3333, 0.6667, 0.4197], ["N", 0.3333, 0.1667, 0.4197], ["N", 0.5, 0.5, 0.4197], ["N", 0.6667, 0.8333, 0.4197], ["N", 0.5, 0.0, 0.4197], ["N", 0.6667, 0.3333, 0.4197], ["N", 0.8333, 0.6667, 0.4197], ["N", 0.8333, 0.1667, 0.4197], ["Ga", 0.0, 0.5, 0.3778], ["Ga", 0.1667, 0.8333, 0.3778], ["Ga", 0.0, 0.0, 0.3778], ["Ga", 0.1667, 0.3333, 0.3778], ["Ga", 0.3333, 0.6667, 0.3778], ["Ga", 0.3333, 0.1667, 0.3778], ["Ga", 0.5, 0.5, 0.3778], ["Ga", 0.6667, 0.8333, 0.3778], ["Ga", 0.5, 0.0, 0.3778], ["Ga", 0.6667, 0.3333, 0.3778], ["Ga", 0.8333, 0.6667, 0.3778], ["Ga", 0.8333, 0.1667, 0.3778], ["N", 0.1667, 0.6667, 0.3641], ["N", 0.3333, 1.0, 0.3641], ["N", 0.1667, 0.1667, 0.3641], ["N", 0.3333, 0.5, 0.3641], ["N", 0.5, 0.8333, 0.3641], ["N", 0.5, 0.3333, 0.3641], ["N", 0.6667, 0.6667, 0.3641], ["N", 0.8333, 1.0, 0.3641], ["N", 0.6667, 0.1667, 0.3641], ["N", 0.8333, 0.5, 0.3641], ["N", 0.0, 0.8333, 0.3641], ["N", 1.0, 0.3333, 0.3641], ["H", 0.3333, 1.0, 0.3423], ["H", 0.1667, 0.1667, 0.3423], ["H", 0.3333, 0.5, 0.3423], ["H", 0.5, 0.8333, 0.3423], ["H", 0.6667, 0.6667, 0.3423], ["H", 0.6667, 0.1667, 0.3423], ["H", 0.8333, 0.5, 0.3423], ["H", 0.0, 0.8333, 0.3423], ["H", 1.0, 0.3333, 0.3423], ["Ga", 0.0028, 0.4992, 0.9985], ["Ga", 0.169, 0.8373, 0.0001], ["Ga", 0.0009, 0.0019, 0.9995], ["Ga", 0.1676, 0.3334, 0.002], ["Ga", 0.3355, 0.6664, 0.0016], ["Ga", 0.336, 0.1709, 0.9995], ["Ga", 0.4989, 0.4997, 0.0039], ["Ga", 0.6666, 0.8303, 0.9988], ["Ga", 0.4961, 0.9962, 0.9998], ["Ga", 0.6622, 0.3327, 0.9993], ["Ga", 0.8389, 0.6722, 0.0006], ["Ga", 0.8305, 0.1643, 0.9986], ["N", 0.1665, 0.6669, 0.0128], ["N", 0.3351, 0.0037, 0.014], ["N", 0.1673, 0.1668, 0.0139], ["N", 0.3314, 0.5004, 0.016], ["N", 0.5021, 0.8318, 0.0141], ["N", 0.5001, 0.3332, 0.0149], ["N", 0.6695, 0.6673, 0.0138], ["N", 0.8325, 0.9987, 0.0131], ["N", 0.6649, 0.1666, 0.0124], ["N", 0.8353, 0.5001, 0.0122], ["N", 0.0032, 0.8375, 0.0141], ["N", 0.9971, 0.3316, 0.0129], ["Ga", 0.1663, 0.6666, 0.0552], ["Ga", 0.3339, 0.0008, 0.0554], ["Ga", 0.167, 0.1662, 0.0555], ["Ga", 0.3327, 0.5001, 0.0568], ["Ga", 0.5008, 0.8333, 0.0556], ["Ga", 0.4999, 0.3323, 0.0561], ["Ga", 0.6677, 0.6678, 0.0557], ["Ga", 0.8334, 0.9998, 0.055], ["Ga", 0.6665, 0.1666, 0.0548], ["Ga", 0.8336, 0.4998, 0.0548], ["Ga", 0.0009, 0.8345, 0.0556], ["Ga", 0.9991, 0.333, 0.0551], ["N", 0.0, 0.5, 0.0692], ["N", 0.1667, 0.8333, 0.0692], ["N", 0.0, 0.0, 0.0692], ["N", 0.1667, 0.3333, 0.0692], ["N", 0.3333, 0.6667, 0.0692], ["N", 0.3333, 0.1667, 0.0692], ["N", 0.5, 0.5, 0.0692], ["N", 0.6667, 0.8333, 0.0692], ["N", 0.5, 0.0, 0.0692], ["N", 0.6667, 0.3333, 0.0692], ["N", 0.8333, 0.6667, 0.0692], ["N", 0.8333, 0.1667, 0.0692], ["Ga", 0.0, 0.5, 0.1111], ["Ga", 0.1667, 0.8333, 0.1111], ["Ga", 0.0, 0.0, 0.1111], ["Ga", 0.1667, 0.3333, 0.1111], ["Ga", 0.3333, 0.6667, 0.1111], ["Ga", 0.3333, 0.1667, 0.1111], ["Ga", 0.5, 0.5, 0.1111], ["Ga", 0.6667, 0.8333, 0.1111], ["Ga", 0.5, 0.0, 0.1111], ["Ga", 0.6667, 0.3333, 0.1111], ["Ga", 0.8333, 0.6667, 0.1111], ["Ga", 0.8333, 0.1667, 0.1111], ["N", 0.1667, 0.6667, 0.1248], ["N", 0.3333, 1.0, 0.1248], ["N", 0.1667, 0.1667, 0.1248], ["N", 0.3333, 0.5, 0.1248], ["N", 0.5, 0.8333, 0.1248], ["N", 0.5, 0.3333, 0.1248], ["N", 0.6667, 0.6667, 0.1248], ["N", 0.8333, 1.0, 0.1248], ["N", 0.6667, 0.1667, 0.1248], ["N", 0.8333, 0.5, 0.1248], ["N", 0.0, 0.8333, 0.1248], ["N", 1.0, 0.3333, 0.1248], ["Ga", 0.1667, 0.6667, 0.1666], ["Ga", 0.3333, 1.0, 0.1666], ["Ga", 0.1667, 0.1667, 0.1666], ["Ga", 0.3333, 0.5, 0.1666], ["Ga", 0.5, 0.8333, 0.1666], ["Ga", 0.5, 0.3333, 0.1666], ["Ga", 0.6667, 0.6667, 0.1666], ["Ga", 0.8333, 1.0, 0.1666], ["Ga", 0.6667, 0.1667, 0.1666], ["Ga", 0.8333, 0.5, 0.1666], ["Ga", 0.0, 0.8333, 0.1666], ["Ga", 1.0, 0.3333, 0.1666], ["N", 0.0, 0.5, 0.1803], ["N", 0.1667, 0.8333, 0.1803], ["N", 0.0, 0.0, 0.1803], ["N", 0.1667, 0.3333, 0.1803], ["N", 0.3333, 0.6667, 0.1803], ["N", 0.3333, 0.1667, 0.1803], ["N", 0.5, 0.5, 0.1803], ["N", 0.6667, 0.8333, 0.1803], ["N", 0.5, 0.0, 0.1803], ["N", 0.6667, 0.3333, 0.1803], ["N", 0.8333, 0.6667, 0.1803], ["N", 0.8333, 0.1667, 0.1803], ["Ga", 0.0, 0.5, 0.2222], ["Ga", 0.1667, 0.8333, 0.2222], ["Ga", 0.0, 0.0, 0.2222], ["Ga", 0.1667, 0.3333, 0.2222], ["Ga", 0.3333, 0.6667, 0.2222], ["Ga", 0.3333, 0.1667, 0.2222], ["Ga", 0.5, 0.5, 0.2222], ["Ga", 0.6667, 0.8333, 0.2222], ["Ga", 0.5, 0.0, 0.2222], ["Ga", 0.6667, 0.3333, 0.2222], ["Ga", 0.8333, 0.6667, 0.2222], ["Ga", 0.8333, 0.1667, 0.2222], ["N", 0.1667, 0.6667, 0.2358], ["N", 0.3333, 1.0, 0.2358], ["N", 0.1667, 0.1667, 0.2358], ["N", 0.3333, 0.5, 0.2358], ["N", 0.5, 0.8333, 0.2358], ["N", 0.5, 0.3333, 0.2358], ["N", 0.6667, 0.6667, 0.2358], ["N", 0.8333, 1.0, 0.2358], ["N", 0.6667, 0.1667, 0.2358], ["N", 0.8333, 0.5, 0.2358], ["N", 0.0, 0.8333, 0.2358], ["N", 1.0, 0.3333, 0.2358], ["H", 0.3333, 1.0, 0.2576], ["H", 0.1667, 0.1667, 0.2576], ["H", 0.3333, 0.5, 0.2576], ["H", 0.5, 0.8333, 0.2576], ["H", 0.6667, 0.6667, 0.2576], ["H", 0.6667, 0.1667, 0.2576], ["H", 0.8333, 0.5, 0.2576], ["H", 0.0, 0.8333, 0.2576], ["H", 1.0, 0.3333, 0.2576], ["O", 0.2868, 0.067, 0.7945], ["Si", 0.3215, 0.9797, 0.6551], ["O", 0.551, 0.8305, 0.6917], ["O", 0.825, 0.2055, 0.7885], ["O", 0.4851, 0.9022, 0.9079], ["Sc", 0.8062, 0.5096, 0.9412], ["O", 0.0536, 0.3502, 0.9142], ["Sc", 0.7831, 0.7649, 0.9317], ["O", 0.17, 0.6787, 0.7001], ["O", 0.126, 0.1275, 0.9081], ["Sc", 0.6761, 0.4975, 0.6641], ["O", 0.2725, 0.8434, 0.8547], ["O", 0.0177, 0.0192, 0.9597], ["O", 0.6365, 0.2563, 0.7394], ["Sc", 0.83, 0.8594, 0.7229], ["Sc", 0.055, 0.4877, 0.724], ["Sc", 0.088, 0.8303, 0.8762], ["O", 0.1884, 0.8582, 0.9612], ["O", 0.6134, 0.4083, 0.7809], ["Sc", 0.2448, 0.4714, 0.8835], ["O", 0.2354, 0.9186, 0.9086], ["O", 0.507, 0.8634, 0.808], ["Si", 0.6615, 0.2951, 0.7058], ["Si", 0.3284, 0.4953, 0.9512], ["O", 0.1978, 0.5774, 0.7565], ["O", 0.1606, 0.2979, 0.6414], ["Sc", 0.4933, 0.3655, 0.9335], ["Si", 0.5616, 0.8515, 0.7265], ["Sc", 0.6512, 0.9784, 0.9392], ["O", 0.344, 0.6557, 0.6411], ["Sc", 0.1696, 0.6405, 0.6596], ["O", 0.1386, 0.8148, 0.7482], ["Si", 0.8257, 0.7954, 0.7879], ["O", 0.3144, 0.1016, 0.7363], ["Sc", 0.4944, 0.6443, 0.6669], ["O", 0.9988, 0.5079, 0.6378], ["O", 0.7673, 0.719, 0.7558], ["O", 0.2928, 0.102, 0.639], ["O", 0.9088, 0.9092, 0.6833], ["O", 0.1629, 0.2151, 0.6917], ["O", 0.8266, 0.68, 0.6401], ["O", 0.8021, 0.4367, 0.6935], ["O", 0.5367, 0.3258, 0.6946], ["O", 0.6848, 0.6846, 0.8063], ["O", 0.6767, 0.5579, 0.9213], ["O", 0.9723, 0.7929, 0.7921], ["Sc", 0.6057, 0.007, 0.6652], ["Sc", 0.3888, 0.068, 0.8817], ["Sc", 0.4526, 0.2096, 0.7703], ["O", 0.4841, 0.9556, 0.9616], ["Si", 0.1814, 0.3547, 0.6746], ["O", 0.0017, 0.6439, 0.8571], ["Sc", 0.22, 0.4046, 0.7658], ["O", 0.95, 0.9455, 0.6349], ["Sc", 0.2737, 0.8856, 0.7154], ["O", 0.909, 0.8209, 0.893], ["O", 0.6465, 0.3555, 0.9602], ["O", 0.916, 0.4948, 0.7517], ["O", 0.2076, 0.0485, 0.8627], ["O", 0.9999, 0.1073, 0.8577], ["O", 0.8996, 0.4661, 0.9076], ["O", 0.7277, 0.9626, 0.7332], ["Sc", 0.9893, 0.1609, 0.9345], ["Sc", 0.049, 0.6551, 0.7775], ["O", 0.8086, 0.253, 0.8434], ["O", 0.6878, 0.1807, 0.6887], ["Sc", 0.7603, 0.3466, 0.7738], ["O", 0.2558, 0.3176, 0.8662], ["O", 0.4765, 0.0184, 0.635], ["O", 0.0064, 0.4974, 0.8083], ["O", 0.7029, 0.3632, 0.6389], ["Sc", 0.1012, 0.0515, 0.6647], ["O", 0.4619, 0.49, 0.9654], ["Sc", 0.9892, 0.3111, 0.8202], ["O", 0.2378, 0.7619, 0.7998], ["Sc", 0.1882, 0.026, 0.9397], ["O", 0.652, 0.8646, 0.855], ["O", 0.3357, 0.4705, 0.6864], ["O", 0.9976, 0.0046, 0.7428], ["Si", 0.8108, 0.8093, 0.6561], ["O", 0.4037, 0.5735, 0.7922], ["O", 0.3595, 0.4787, 0.9183], ["Sc", 0.3653, 0.9632, 0.8155], ["O", 0.5238, 0.5079, 0.6408], ["O", 0.1981, 0.9609, 0.6815], ["O", 0.5181, 0.706, 0.7439], ["O", 0.0661, 0.404, 0.6814], ["O", 0.5511, 0.1321, 0.795], ["O", 0.1814, 0.6202, 0.9135], ["Sc", 0.8986, 0.4373, 0.8644], ["O", 0.6717, 0.8252, 0.9587], ["Sc", 0.5643, 0.5578, 0.7691], ["Sc", 0.9275, 0.1259, 0.7639], ["O", 0.9912, 0.4953, 0.9575], ["O", 0.8486, 0.951, 0.7918], ["O", 0.8114, 0.9936, 0.913], ["O", 0.678, 0.8268, 0.6411], ["Si", 0.1514, 0.1556, 0.8729], ["O", 0.3632, 0.6453, 0.8552], ["O", 0.3405, 0.1858, 0.96], ["O", 0.7931, 0.1493, 0.6401], ["Sc", 0.1323, 0.9711, 0.7655], ["O", 0.8633, 0.6935, 0.9611], ["O", 0.5148, 0.0481, 0.8507], ["O", 0.0807, 0.4452, 0.857], ["O", 0.6941, 0.6831, 0.6821], ["O", 0.4638, 0.2315, 0.9036], ["O", 0.8232, 0.1453, 0.959], ["Sc", 0.8394, 0.9416, 0.8743], ["O", 0.0515, 0.3127, 0.7395], ["O", 0.3822, 0.3732, 0.7504], ["O", 0.0935, 0.2568, 0.7922], ["O", 0.4425, 0.8857, 0.7391], ["O", 0.3309, 0.6404, 0.9612], ["O", 0.415, 0.9686, 0.682], ["Sc", 0.3462, 0.269, 0.7133], ["Sc", 0.311, 0.8119, 0.9359], ["Sc", 0.8529, 0.3342, 0.6602], ["O", 0.211, 0.8268, 0.6382], ["Sc", 0.469, 0.8548, 0.8675], ["O", 0.1821, 0.3572, 0.9624], ["Sc", 0.5306, 0.7075, 0.8244], ["Sc", 0.1685, 0.6435, 0.8374], ["Si", 0.0397, 0.4828, 0.9245], ["Sc", 0.6692, 0.0842, 0.8184], ["Sc", 0.3782, 0.7338, 0.7721]]}, "structure_after_r2scan": {"lattice_angstrom": [[9.567, 5.524, 0.0], [-9.567, 5.524, 0.0], [0.0, 0.0, 46.764]], "sites_fractional": [["Ga", 0.9989, 0.5, 0.5986], ["Ga", 0.1716, 0.8309, 0.5989], ["Ga", 0.9945, 0.993, 0.5974], ["Ga", 0.1656, 0.3301, 0.6019], ["Ga", 0.337, 0.6646, 0.601], ["Ga", 0.3299, 0.1594, 0.6004], ["Ga", 0.5019, 0.498, 0.6015], ["Ga", 0.6691, 0.8327, 0.6001], ["Ga", 0.4981, 0.0022, 0.5969], ["Ga", 0.6688, 0.3336, 0.6004], ["Ga", 0.8355, 0.6671, 0.6], ["Ga", 0.8281, 0.1621, 0.6013], ["N", 0.1707, 0.6639, 0.5861], ["N", 0.3305, 0.998, 0.5842], ["N", 0.1645, 0.1638, 0.5871], ["N", 0.3335, 0.4959, 0.5875], ["N", 0.5018, 0.8327, 0.587], ["N", 0.4976, 0.3288, 0.5877], ["N", 0.6673, 0.6658, 0.5863], ["N", 0.8303, 0.9996, 0.5856], ["N", 0.6675, 0.1684, 0.5855], ["N", 0.8333, 0.5016, 0.5856], ["N", 0.0037, 0.8292, 0.5857], ["N", 0.9987, 0.3295, 0.5876], ["Ga", 0.1676, 0.6664, 0.5445], ["Ga", 0.3325, 0.0, 0.5435], ["Ga", 0.167, 0.167, 0.5449], ["Ga", 0.3333, 0.4992, 0.5453], ["Ga", 0.5003, 0.8327, 0.5448], ["Ga", 0.4998, 0.3328, 0.5453], ["Ga", 0.6667, 0.6664, 0.5447], ["Ga", 0.8322, 0.0003, 0.5442], ["Ga", 0.6676, 0.1678, 0.5443], ["Ga", 0.8331, 0.5005, 0.5443], ["Ga", 0.0005, 0.832, 0.5442], ["Ga", 0.9999, 0.3321, 0.5452], ["N", 0.0, 0.5, 0.5308], ["N", 0.1667, 0.8333, 0.5308], ["N", 0.0, 0.0, 0.5308], ["N", 0.1667, 0.3333, 0.5308], ["N", 0.3333, 0.6667, 0.5308], ["N", 0.3333, 0.1667, 0.5308], ["N", 0.5, 0.5, 0.5308], ["N", 0.6667, 0.8333, 0.5308], ["N", 0.5, 0.0, 0.5308], ["N", 0.6667, 0.3333, 0.5308], ["N", 0.8333, 0.6667, 0.5308], ["N", 0.8333, 0.1667, 0.5308], ["Ga", 0.0, 0.5, 0.4889], ["Ga", 0.1667, 0.8333, 0.4889], ["Ga", 0.0, 0.0, 0.4889], ["Ga", 0.1667, 0.3333, 0.4889], ["Ga", 0.3333, 0.6667, 0.4889], ["Ga", 0.3333, 0.1667, 0.4889], ["Ga", 0.5, 0.5, 0.4889], ["Ga", 0.6667, 0.8333, 0.4889], ["Ga", 0.5, 0.0, 0.4889], ["Ga", 0.6667, 0.3333, 0.4889], ["Ga", 0.8333, 0.6667, 0.4889], ["Ga", 0.8333, 0.1667, 0.4889], ["N", 0.1667, 0.6667, 0.4752], ["N", 0.3333, 1.0, 0.4752], ["N", 0.1667, 0.1667, 0.4752], ["N", 0.3333, 0.5, 0.4752], ["N", 0.5, 0.8333, 0.4752], ["N", 0.5, 0.3333, 0.4752], ["N", 0.6667, 0.6667, 0.4752], ["N", 0.8333, 1.0, 0.4752], ["N", 0.6667, 0.1667, 0.4752], ["N", 0.8333, 0.5, 0.4752], ["N", 0.0, 0.8333, 0.4752], ["N", 1.0, 0.3333, 0.4752], ["Ga", 0.1667, 0.6667, 0.4334], ["Ga", 0.3333, 1.0, 0.4334], ["Ga", 0.1667, 0.1667, 0.4334], ["Ga", 0.3333, 0.5, 0.4334], ["Ga", 0.5, 0.8333, 0.4334], ["Ga", 0.5, 0.3333, 0.4334], ["Ga", 0.6667, 0.6667, 0.4334], ["Ga", 0.8333, 1.0, 0.4334], ["Ga", 0.6667, 0.1667, 0.4334], ["Ga", 0.8333, 0.5, 0.4334], ["Ga", 0.0, 0.8333, 0.4334], ["Ga", 1.0, 0.3333, 0.4334], ["N", 0.0, 0.5, 0.4197], ["N", 0.1667, 0.8333, 0.4197], ["N", 0.0, 0.0, 0.4197], ["N", 0.1667, 0.3333, 0.4197], ["N", 0.3333, 0.6667, 0.4197], ["N", 0.3333, 0.1667, 0.4197], ["N", 0.5, 0.5, 0.4197], ["N", 0.6667, 0.8333, 0.4197], ["N", 0.5, 0.0, 0.4197], ["N", 0.6667, 0.3333, 0.4197], ["N", 0.8333, 0.6667, 0.4197], ["N", 0.8333, 0.1667, 0.4197], ["Ga", 0.0, 0.5, 0.3778], ["Ga", 0.1667, 0.8333, 0.3778], ["Ga", 0.0, 0.0, 0.3778], ["Ga", 0.1667, 0.3333, 0.3778], ["Ga", 0.3333, 0.6667, 0.3778], ["Ga", 0.3333, 0.1667, 0.3778], ["Ga", 0.5, 0.5, 0.3778], ["Ga", 0.6667, 0.8333, 0.3778], ["Ga", 0.5, 0.0, 0.3778], ["Ga", 0.6667, 0.3333, 0.3778], ["Ga", 0.8333, 0.6667, 0.3778], ["Ga", 0.8333, 0.1667, 0.3778], ["N", 0.1667, 0.6667, 0.3641], ["N", 0.3333, 1.0, 0.3641], ["N", 0.1667, 0.1667, 0.3641], ["N", 0.3333, 0.5, 0.3641], ["N", 0.5, 0.8333, 0.3641], ["N", 0.5, 0.3333, 0.3641], ["N", 0.6667, 0.6667, 0.3641], ["N", 0.8333, 1.0, 0.3641], ["N", 0.6667, 0.1667, 0.3641], ["N", 0.8333, 0.5, 0.3641], ["N", 0.0, 0.8333, 0.3641], ["N", 1.0, 0.3333, 0.3641], ["H", 0.3333, 1.0, 0.3423], ["H", 0.1667, 0.1667, 0.3423], ["H", 0.3333, 0.5, 0.3423], ["H", 0.5, 0.8333, 0.3423], ["H", 0.6667, 0.6667, 0.3423], ["H", 0.6667, 0.1667, 0.3423], ["H", 0.8333, 0.5, 0.3423], ["H", 0.0, 0.8333, 0.3423], ["H", 1.0, 0.3333, 0.3423], ["Ga", 0.0024, 0.5015, 0.9983], ["Ga", 0.1686, 0.8394, 0.0], ["Ga", 0.0001, 0.0037, 0.9994], ["Ga", 0.1674, 0.3354, 0.0019], ["Ga", 0.335, 0.6684, 0.0015], ["Ga", 0.3362, 0.1728, 0.9993], ["Ga", 0.4984, 0.5015, 0.0036], ["Ga", 0.6662, 0.8325, 0.9989], ["Ga", 0.4962, 0.9981, 0.9999], ["Ga", 0.6626, 0.3358, 0.9991], ["Ga", 0.8391, 0.6744, 0.0008], ["Ga", 0.8304, 0.1665, 0.9986], ["N", 0.1662, 0.6688, 0.0128], ["N", 0.3352, 0.0056, 0.014], ["N", 0.1673, 0.1687, 0.0138], ["N", 0.3311, 0.5023, 0.016], ["N", 0.5018, 0.8334, 0.0141], ["N", 0.5, 0.3353, 0.0148], ["N", 0.6692, 0.669, 0.0137], ["N", 0.8322, 0.0008, 0.0131], ["N", 0.6649, 0.169, 0.0123], ["N", 0.8357, 0.5023, 0.0123], ["N", 0.0033, 0.8399, 0.0142], ["N", 0.9974, 0.334, 0.0128], ["Ga", 0.1662, 0.6668, 0.0551], ["Ga", 0.3339, 0.0011, 0.0553], ["Ga", 0.167, 0.1664, 0.0554], ["Ga", 0.3326, 0.5003, 0.0567], ["Ga", 0.5008, 0.8335, 0.0555], ["Ga", 0.4997, 0.3325, 0.0559], ["Ga", 0.6676, 0.6679, 0.0556], ["Ga", 0.8333, 0.0001, 0.0549], ["Ga", 0.6664, 0.1669, 0.0547], ["Ga", 0.8337, 0.5, 0.0548], ["Ga", 0.0009, 0.8349, 0.0556], ["Ga", 0.9991, 0.3333, 0.0551], ["N", 0.0, 0.5, 0.0692], ["N", 0.1667, 0.8333, 0.0692], ["N", 0.0, 0.0, 0.0692], ["N", 0.1667, 0.3333, 0.0692], ["N", 0.3333, 0.6667, 0.0692], ["N", 0.3333, 0.1667, 0.0692], ["N", 0.5, 0.5, 0.0692], ["N", 0.6667, 0.8333, 0.0692], ["N", 0.5, 0.0, 0.0692], ["N", 0.6667, 0.3333, 0.0692], ["N", 0.8333, 0.6667, 0.0692], ["N", 0.8333, 0.1667, 0.0692], ["Ga", 0.0, 0.5, 0.1111], ["Ga", 0.1667, 0.8333, 0.1111], ["Ga", 0.0, 0.0, 0.1111], ["Ga", 0.1667, 0.3333, 0.1111], ["Ga", 0.3333, 0.6667, 0.1111], ["Ga", 0.3333, 0.1667, 0.1111], ["Ga", 0.5, 0.5, 0.1111], ["Ga", 0.6667, 0.8333, 0.1111], ["Ga", 0.5, 0.0, 0.1111], ["Ga", 0.6667, 0.3333, 0.1111], ["Ga", 0.8333, 0.6667, 0.1111], ["Ga", 0.8333, 0.1667, 0.1111], ["N", 0.1667, 0.6667, 0.1248], ["N", 0.3333, 1.0, 0.1248], ["N", 0.1667, 0.1667, 0.1248], ["N", 0.3333, 0.5, 0.1248], ["N", 0.5, 0.8333, 0.1248], ["N", 0.5, 0.3333, 0.1248], ["N", 0.6667, 0.6667, 0.1248], ["N", 0.8333, 1.0, 0.1248], ["N", 0.6667, 0.1667, 0.1248], ["N", 0.8333, 0.5, 0.1248], ["N", 0.0, 0.8333, 0.1248], ["N", 1.0, 0.3333, 0.1248], ["Ga", 0.1667, 0.6667, 0.1666], ["Ga", 0.3333, 1.0, 0.1666], ["Ga", 0.1667, 0.1667, 0.1666], ["Ga", 0.3333, 0.5, 0.1666], ["Ga", 0.5, 0.8333, 0.1666], ["Ga", 0.5, 0.3333, 0.1666], ["Ga", 0.6667, 0.6667, 0.1666], ["Ga", 0.8333, 1.0, 0.1666], ["Ga", 0.6667, 0.1667, 0.1666], ["Ga", 0.8333, 0.5, 0.1666], ["Ga", 0.0, 0.8333, 0.1666], ["Ga", 1.0, 0.3333, 0.1666], ["N", 0.0, 0.5, 0.1803], ["N", 0.1667, 0.8333, 0.1803], ["N", 0.0, 0.0, 0.1803], ["N", 0.1667, 0.3333, 0.1803], ["N", 0.3333, 0.6667, 0.1803], ["N", 0.3333, 0.1667, 0.1803], ["N", 0.5, 0.5, 0.1803], ["N", 0.6667, 0.8333, 0.1803], ["N", 0.5, 0.0, 0.1803], ["N", 0.6667, 0.3333, 0.1803], ["N", 0.8333, 0.6667, 0.1803], ["N", 0.8333, 0.1667, 0.1803], ["Ga", 0.0, 0.5, 0.2222], ["Ga", 0.1667, 0.8333, 0.2222], ["Ga", 0.0, 0.0, 0.2222], ["Ga", 0.1667, 0.3333, 0.2222], ["Ga", 0.3333, 0.6667, 0.2222], ["Ga", 0.3333, 0.1667, 0.2222], ["Ga", 0.5, 0.5, 0.2222], ["Ga", 0.6667, 0.8333, 0.2222], ["Ga", 0.5, 0.0, 0.2222], ["Ga", 0.6667, 0.3333, 0.2222], ["Ga", 0.8333, 0.6667, 0.2222], ["Ga", 0.8333, 0.1667, 0.2222], ["N", 0.1667, 0.6667, 0.2358], ["N", 0.3333, 1.0, 0.2358], ["N", 0.1667, 0.1667, 0.2358], ["N", 0.3333, 0.5, 0.2358], ["N", 0.5, 0.8333, 0.2358], ["N", 0.5, 0.3333, 0.2358], ["N", 0.6667, 0.6667, 0.2358], ["N", 0.8333, 1.0, 0.2358], ["N", 0.6667, 0.1667, 0.2358], ["N", 0.8333, 0.5, 0.2358], ["N", 0.0, 0.8333, 0.2358], ["N", 1.0, 0.3333, 0.2358], ["H", 0.3333, 1.0, 0.2576], ["H", 0.1667, 0.1667, 0.2576], ["H", 0.3333, 0.5, 0.2576], ["H", 0.5, 0.8333, 0.2576], ["H", 0.6667, 0.6667, 0.2576], ["H", 0.6667, 0.1667, 0.2576], ["H", 0.8333, 0.5, 0.2576], ["H", 0.0, 0.8333, 0.2576], ["H", 1.0, 0.3333, 0.2576], ["O", 0.2925, 0.0818, 0.7944], ["Si", 0.3224, 0.984, 0.6551], ["O", 0.5476, 0.8346, 0.6913], ["O", 0.8299, 0.2221, 0.7884], ["O", 0.4865, 0.9138, 0.9078], ["Sc", 0.8061, 0.5181, 0.9408], ["O", 0.0521, 0.3574, 0.9142], ["Sc", 0.7891, 0.7769, 0.9325], ["O", 0.177, 0.6875, 0.7002], ["O", 0.1297, 0.1373, 0.9086], ["Sc", 0.6767, 0.502, 0.664], ["O", 0.278, 0.8577, 0.8553], ["O", 0.0131, 0.0202, 0.9596], ["O", 0.6421, 0.2695, 0.7397], ["Sc", 0.8369, 0.875, 0.7236], ["Sc", 0.0632, 0.5006, 0.7247], ["Sc", 0.0954, 0.8455, 0.8766], ["O", 0.1874, 0.8629, 0.9613], ["O", 0.6202, 0.4238, 0.781], ["Sc", 0.2443, 0.4828, 0.8833], ["O", 0.2406, 0.9303, 0.9092], ["O", 0.512, 0.8754, 0.8091], ["Si", 0.6646, 0.3043, 0.706], ["Si", 0.3262, 0.4988, 0.9511], ["O", 0.2033, 0.5922, 0.7573], ["O", 0.1626, 0.3044, 0.6415], ["Sc", 0.4946, 0.3725, 0.9336], ["Si", 0.5622, 0.8582, 0.7261], ["Sc", 0.6524, 0.9846, 0.939], ["O", 0.3447, 0.6579, 0.641], ["Sc", 0.1716, 0.6442, 0.6598], ["O", 0.1416, 0.8288, 0.748], ["Si", 0.8305, 0.812, 0.7882], ["O", 0.3183, 0.1173, 0.7364], ["Sc", 0.4963, 0.6491, 0.6667], ["O", 0.0013, 0.5115, 0.6377], ["O", 0.7727, 0.7347, 0.7562], ["O", 0.2942, 0.1059, 0.6391], ["O", 0.9088, 0.9137, 0.6833], ["O", 0.1639, 0.2201, 0.6918], ["O", 0.8278, 0.6837, 0.64], ["O", 0.8045, 0.4449, 0.6932], ["O", 0.5395, 0.3345, 0.6948], ["O", 0.6908, 0.6989, 0.8066], ["O", 0.6779, 0.5691, 0.9219], ["O", 0.9776, 0.8106, 0.7922], ["Sc", 0.6071, 0.0154, 0.6657], ["Sc", 0.397, 0.0793, 0.8823], ["Sc", 0.4581, 0.2251, 0.7702], ["O", 0.4847, 0.9597, 0.9617], ["Si", 0.1837, 0.3601, 0.6747], ["O", 0.0071, 0.6608, 0.8572], ["Sc", 0.2288, 0.4209, 0.7669], ["O", 0.9523, 0.9495, 0.6351], ["Sc", 0.2756, 0.8929, 0.7152], ["O", 0.9175, 0.8329, 0.8944], ["O", 0.6477, 0.3638, 0.9603], ["O", 0.9229, 0.5097, 0.7516], ["O", 0.2164, 0.0629, 0.8634], ["O", 0.0017, 0.1099, 0.8585], ["O", 0.9009, 0.4765, 0.9071], ["O", 0.7276, 0.9714, 0.732], ["Sc", 0.9903, 0.1684, 0.9345], ["Sc", 0.0535, 0.6716, 0.7774], ["O", 0.8108, 0.2689, 0.8431], ["O", 0.6909, 0.1893, 0.6892], ["Sc", 0.7663, 0.3634, 0.7739], ["O", 0.2537, 0.3277, 0.8663], ["O", 0.4768, 0.019, 0.6351], ["O", 0.0077, 0.5144, 0.8087], ["O", 0.7045, 0.3676, 0.6388], ["Sc", 0.1019, 0.0547, 0.6651], ["O", 0.4595, 0.4934, 0.9654], ["Sc", 0.9913, 0.3291, 0.8202], ["O", 0.2427, 0.7778, 0.7999], ["Sc", 0.1855, 0.0299, 0.9399], ["O", 0.6529, 0.8667, 0.8564], ["O", 0.3389, 0.4741, 0.6867], ["O", 0.0025, 0.0215, 0.7433], ["Si", 0.8118, 0.8128, 0.6561], ["O", 0.4091, 0.5877, 0.7924], ["O", 0.3569, 0.4848, 0.9182], ["Sc", 0.3695, 0.9787, 0.8159], ["O", 0.5237, 0.5111, 0.6406], ["O", 0.1953, 0.9598, 0.6812], ["O", 0.5205, 0.7148, 0.7439], ["O", 0.0715, 0.4128, 0.6817], ["O", 0.5544, 0.1451, 0.795], ["O", 0.1811, 0.6281, 0.9136], ["Sc", 0.8994, 0.4539, 0.8638], ["O", 0.6723, 0.8314, 0.9589], ["Sc", 0.5704, 0.5732, 0.7692], ["Sc", 0.9365, 0.1444, 0.7646], ["O", 0.9898, 0.5005, 0.9574], ["O", 0.8494, 0.966, 0.7919], ["O", 0.813, 0.9991, 0.9135], ["O", 0.6793, 0.8294, 0.6408], ["Si", 0.1545, 0.1653, 0.8734], ["O", 0.3627, 0.6565, 0.8551], ["O", 0.3405, 0.1893, 0.9598], ["O", 0.7941, 0.1547, 0.6403], ["Sc", 0.1396, 0.9878, 0.7653], ["O", 0.8651, 0.6995, 0.9615], ["O", 0.5209, 0.0605, 0.8507], ["O", 0.0811, 0.4597, 0.8572], ["O", 0.694, 0.6867, 0.6816], ["O", 0.475, 0.2472, 0.9029], ["O", 0.8235, 0.1505, 0.9591], ["Sc", 0.8416, 0.9463, 0.8749], ["O", 0.0627, 0.3277, 0.74], ["O", 0.3895, 0.388, 0.7509], ["O", 0.0977, 0.273, 0.7931], ["O", 0.4448, 0.8939, 0.739], ["O", 0.3289, 0.6435, 0.9614], ["O", 0.4194, 0.9839, 0.6824], ["Sc", 0.3507, 0.2852, 0.7135], ["Sc", 0.3122, 0.8204, 0.9358], ["Sc", 0.8548, 0.3401, 0.6605], ["O", 0.2133, 0.83, 0.6383], ["Sc", 0.4736, 0.8661, 0.8673], ["O", 0.1806, 0.3594, 0.9623], ["Sc", 0.5351, 0.7178, 0.8251], ["Sc", 0.1728, 0.659, 0.8376], ["Si", 0.0388, 0.4904, 0.9244], ["Sc", 0.6734, 0.0988, 0.8181], ["Sc", 0.3841, 0.7482, 0.7729]]}, "definitions": "The barrier for holes is the channel's valence edge less the insulator's, and that for electrons is the insulator's conduction edge less the channel's. By our own rule, the glass's valence edge passes over one filled level for every 20 anions, which in oxides usually puts it 0.2 to 0.7 eV under the highest, and with nitrogen can put it further. Its conduction edge passes over up to as many empty levels that are spread over fewer than ten atoms.", "run_times": ["r²SCAN and HSE06 on the channel's crystal (4 atoms): 11 s on 16 vCPUs (Intel Xeon).", "melt, quench and vibrations of the glass with PET-MAD, 6 runs (104 atoms): 2,207 to 3,698 s each on 4 vCPUs (AMD EPYC).", "r²SCAN relaxation of the glass in the DFT code, 6 runs (104 atoms): 106 to 353 s each on 16 vCPUs (AMD EPYC, Intel Xeon).", "levels of the glass in the DFT code, once with HSE06 and twice with dielectric-dependent PBE0, 6 runs (104 atoms): 241 to 476 s each on 16 vCPUs (AMD EPYC, Intel Xeon).", "melt and quench of the insulator on the channel with PET-MAD, 10 runs (294 atoms): 1,360 to 2,120 s each on 16 vCPUs (AMD EPYC).", "r²SCAN relaxation of the stack in the DFT code, 10 runs (384 atoms): 360 to 620 s each on 16 vCPUs (AMD EPYC)."]}